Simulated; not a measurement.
{"formula": "Sr3Ta2O8", "space_group": "C2/c", "property": "surface energy and band edges", "of": {"face": "(0 0 1)", "terminations": ["half a plane of Sr, with O at 0.42 Å beneath it as cut", "half a plane of Sr, with O at 0.42 Å beneath it as cut"]}, "method": {"name": "r²SCAN on a slab, with HSE06 for the band edges that are marked so", "program": "dft", "known_error": "In our tests on ten faces, ionisation energies were on average 0.4 eV off in HSE06 and 0.8 in r²SCAN, and up to 1.1 and 1.7 too low (MgO), and seven faces' affinities 0.3 and 0.4 eV off on average, and up to 0.9 and 1.2; the surface energy is untested."}, "notes": ["The band edges are the crystal's own, and leave out the face's states in the gap, which either side may hold.", "The cut leaves half of one plane on each side, and a face that ends in a whole plane can have very different values.", "The cut breaks 11.1 Sr–O (2.40 to 2.70 Å) and 4.5 Ta–O (2.09 Å) bonds per nm², for the two new faces together.", "The slab's two sides end in the same planes, but their atoms may lie differently, so its energy and stress are their means, and any pair of numbers has one for each.", "The slab is bare and stoichiometric. A learned potential (PET-OMat) chose its cut and starting positions, from which r²SCAN relaxed it, with its middle held. A reconstruction may have been missed.", "The values leave out spin–orbit coupling.", "The remaining notes are on the crystal's structure and ground state.", "In a wide-gap oxide of Ti, V, Nb, Ta, Mo or W, the gap in r²SCAN is typically 0 to 15% below the measured edge of absorption, by our tests."], "caution": "The crystal's structure or ground state is in some doubt; see the notes after the results.", "values": {"mean_surface_energy_J_per_m2": 0.79, "ionisation_energy_eV": [5.48, 5.79], "electron_affinity_eV": [1.02, 1.33], "ionisation_energy_hse06_eV": [6.27, 6.59], "electron_affinity_hse06_eV": [0.65, 0.97], "empty_surface_states_below_conduction_bottom_eV": 0.6, "mean_tensile_surface_stress_averaged_over_directions_N_per_m": 0.0, "outer_atoms_move_out_from_slab_middle_A": [{"Sr": -0.11}, {"Sr": -0.25}]}, "structure": {"cell": {"a": 9.883, "b": 9.081, "c": 9.608, "beta": 112.71}, "sites": [["Sr", "4e", 0, 0.2392, 0.25], ["Sr", "8f", 0.1845, 0.0535, 0.0028], ["Ta", "8f", 0.0669, 0.3571, 0.6227], ["O", "8f", -0.0468, 0.4498, 0.0867], ["O", "8f", 0.0554, 0.1774, 0.521], ["O", "8f", 0.1199, 0.2914, 0.846], ["O", "8f", 0.231, 0.0882, 0.2969]], "relaxed_in": "r²SCAN", "starting_structure": "a calculated one from the Materials Project", "slab": {"atoms": 156, "thickness_A": 26.6, "surface_cell": {"a": 6.71, "b": 13.42, "gamma": 85.2}}}, "ground_state": {"method": "r²SCAN", "program": "dft", "energy_above_hull_meV_per_atom": 68, "magnetic_order": "none"}, "notes_on_the_results": {"notes": ["Another cut of this face gives 0.91 J/m².", "The remaining notes are on the crystal's structure and ground state.", "The crystal's relaxation moved far from the starting structure."]}, "run_times": {"this_property": ["The learned potential PET-OMat, first guess at the structure, which DFT may not use (26 atoms): 14 s on 4 vCPUs (Intel Xeon).", "The learned potential PET-OMat, screening and relaxations of candidate slabs, 4 runs: from 3.0 min (at most 128 atoms, 1 face) to 16 min (at most 128 atoms, 15 faces) on 16 vCPUs (AMD EPYC), summing to 32 min.", "r²SCAN relaxation in a fixed cell, 2 runs (52 atoms, 6 k-points, cell with vacuum): 74 s (6 steps) and 5.5 min (7 steps) on 4 vCPUs (AMD EPYC).", "r²SCAN relaxation in a fixed cell, 6 runs (cell with vacuum): from 26 s (52 atoms, 9 k-points, 6 steps) to 3.7 min (156 atoms, 6 k-points, 7 steps) on 16 vCPUs, summing to 7.6 min.", "r²SCAN single point, 5 runs: from 12 s (26 atoms, 24 k-points) to 81 s (52 atoms, 9 k-points, cell with vacuum) on 4 vCPUs, summing to 3.2 min.", "r²SCAN single point, 12 runs: from 10 s (52 atoms, 4 k-points, cell with vacuum) to 2.2 min (156 atoms, 6 k-points, cell with vacuum) on 16 vCPUs (AMD EPYC), summing to 8.5 min.", "r²SCAN single point with band energies, 4 runs (cell with vacuum): from 58 s (78 atoms, 9 k-points, bands at 20 k-points) to 6.0 min (156 atoms, 6 k-points, bands at 17 k-points) on 16 vCPUs (AMD EPYC), summing to 8.9 min.", "r²SCAN single point with band energies, 2 runs (26 atoms, bands at 1 k-point): 11 s (12 k-points) and 11 s (18 k-points) on 4 vCPUs (AMD EPYC).", "HSE06 single point with band energies (26 atoms, 12 k-points, bands at 1 k-point): 16 s on 16 vCPUs (AMD EPYC).", "HSE06 single point, 4 runs (cell with vacuum): from 39 s (52 atoms, 4 k-points) to 2.4 min (104 atoms, 2 k-points) on 16 vCPUs (AMD EPYC), summing to 5.0 min.", "Together these used 17 vCPU-hours.", "These runs were for 4 cuts of its faces together."]}}